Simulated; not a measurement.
{"material": "amorphous SiO₂/largely crystalline HfO₂ with an oxide layer of 50% In and 50% Nb", "family": "dipole layers between amorphous silica and largely crystalline hafnia", "design": {"dopant": "Nb", "codopant": "In", "share": 50}, "added_cations_1e14_per_cm2": {"In": 3.63, "Nb": 3.63}, "method": "Learned potentials made this structure. NEP89 quenched the two films, and PET-MAD relaxed them, and then, with every mass set to 25 u, melted the middle of the stack at 5000 K, held it at 3200 K for 4.5 ps, cooled it to 1400 K in 9 ps and then to 100 K, and relaxed it. r²SCAN at 500 eV (PAW, Γ point, dipole correction) then relaxed it for up to 12 steps, towards 0.12 eV/Å. Atoms tagged 0 stayed where the potentials put them, and those tagged 2 moved as one body. The undoped stacks' and crystalline oxides' values were calculated beforehand in the DFT code, with the same PAW files. A threshold shift is the vacuum step of a blank, which is the same stack with a layer of HfO₂, less this stack's.", "check_against_measurements": "This method missed its check: for six elements, differences between mean shifts were 0.32 V off, where 0.25 was allowed and predicting no change gives 0.44. That supports a large change's direction, and not its size. The other quantities are unchecked. No measured shift was compared for In. No measured shift was compared for Nb.", "limits": "There is no silicon channel, gate metal or fixed charge, and the layer was put at the interface by hand. The potentials have no explicit long-range electrostatics. PET-MAD's energies favour large dipoles more than r²SCAN's do, so it probably exaggerates differences between layers. The slab's free faces can set its gap. The melt's height is fixed by an assumed volume for each oxide, which the added thickness mostly repeats.", "note": "This is one small glass. Its step scatters from glass to glass by 0.6 to 1.2 V, depending on the layer, so only the mean of many is a prediction. A state's shares are as the DFT code divides it among the atoms, and another division would give other shares.", "zero_of_the_shifts": "The blank only adds HfO₂ to HfO₂, which should shift nothing, yet its vacuum step lies 0.26 ± 0.05 V from that of the stack with no layer, for an unknown cause. So the zero of these shifts is unsure by about that much, and those from the blank were mostly more negative than the measured ones. This layer's mean shift is negative from the blank and positive from the stack with no layer, so the calculation doesn't show which way it moves a threshold.", "threshold_shift_of_all_cells_V": {"mean": -0.036, "standard_error": 0.068, "cells": 126, "mean_from_the_stack_with_no_layer": 0.229}, "r2SCAN": {"vacuum_step_hafnia_less_silica_eV": -2.619, "slab_gap_eV": 2.16, "highest_filled_state_shares": {"O": 0.96, "Si": 0.04, "Hf": 0.0, "In": 0.0, "Nb": 0.0}, "lowest_empty_state_shares": {"O": 0.34, "Si": 0.0, "Hf": 0.05, "In": 0.08, "Nb": 0.53}, "threshold_shift_V": 1.25, "largest_force_left_eV_per_angstrom": 0.098, "dopants": {"In": {"effective_coordination_number": 4.84, "oxygen_bond_angstrom": 2.133, "share_of_its_oxygens_on_Si": 0.06, "share_of_its_oxygens_on_Hf": 0.78}, "Nb": {"effective_coordination_number": 4.95, "oxygen_bond_angstrom": 1.95, "share_of_its_oxygens_on_Si": 0.16, "share_of_its_oxygens_on_Hf": 0.63}}, "Si_O_Si_bridges": 43, "oxygens_on_one_Si": 11, "O_O_bonds": 0}, "structure_from_the_learned_potentials": {"cell_angstrom": [10.5, 10.5, 30.0], "elements": "O O Si O O O O Si Si O O Si O O O Si O O Si Si Si O O Si O O O Si O O Si Si O O O O O Si Si O O O Si Si O O Si O O Si O O O O O O O O O Si O Si Si O O O O Si Si O O Si Hf O O O Hf Hf O O O Hf O Hf O Hf Hf O O Hf Hf O O O O Hf O O O O Hf Hf O Hf Hf O O O O O O O O O Hf Hf Hf Hf O O O O O Hf O O Hf O O O O Hf O O O Hf Hf O O O Hf O O O In O O In O O O O O O O O In Nb O O O O Nb O In Nb O Nb", "tags": "100010111010110001101101111100110011101101010001000101011110010100001000112212121111212222222122211212122112112211121222122111111112122211221221111111111111111111111111", "positions_angstrom": [[9.641, 1.903, 11.318], [0.514, 7.755, 8.27], [7.578, 5.099, 6.309], [5.448, 2.96, 7.663], [7.67, 9.635, 10.608], [6.96, 9.418, 6.091], [9.297, 5.356, 12.468], [9.419, 1.437, 12.871], [2.671, 0.53, 9.721], [1.35, 4.02, 5.724], [3.038, 0.482, 18.644], [0.034, 3.964, 6.709], [1.299, 1.407, 9.828], [9.191, 7.893, 12.026], [3.249, 5.728, 5.954], [6.077, 6.374, 8.562], [7.47, 6.648, 5.735], [9.918, 6.234, 10.066], [10.336, 0.908, 10.245], [3.808, 7.034, 6.719], [5.387, 2.641, 11.228], [6.648, 3.556, 11.602], [5.039, 7.69, 5.89], [8.928, 9.426, 11.605], [1.107, 6.549, 12.096], [5.06, 9.526, 10.132], [6.111, 1.284, 10.777], [5.356, 6.59, 11.571], [6.71, 7.757, 7.995], [0.316, 5.029, 7.9], [6.381, 10.412, 9.969], [4.394, 1.104, 13.64], [4.504, 6.445, 8.093], [2.979, 3.756, 7.796], [8.758, 10.44, 12.885], [3.113, 0.151, 11.197], [0.415, 1.327, 13.552], [4.164, 3.02, 8.62], [10.02, 6.534, 11.668], [10.312, 9.911, 10.876], [4.05, 3.232, 5.472], [2.009, 6.166, 9.704], [5.555, 2.891, 6.056], [8.909, 6.918, 17.01], [9.461, 0.794, 8.903], [3.743, 1.508, 9.028], [9.966, 0.881, 7.373], [4.579, 10.154, 13.008], [0.534, 10.145, 7.06], [2.902, 4.169, 6.204], [2.411, 9.718, 8.8], [6.079, 6.272, 10.162], [6.595, 4.036, 5.544], [6.211, 5.85, 12.75], [0.008, 2.388, 7.096], [10.069, 7.996, 16.835], [5.233, 8.084, 12.06], [3.807, 5.916, 11.752], [2.9, 8.26, 11.244], [0.559, 6.25, 8.911], [9.084, 4.483, 6.143], [4.161, 9.341, 11.553], [1.488, 8.949, 7.714], [4.603, 3.547, 10.097], [8.576, 0.774, 6.563], [6.12, 1.372, 5.881], [6.996, 5.216, 7.844], [7.029, 0.372, 6.817], [2.451, 6.736, 11.181], [2.605, 8.134, 6.828], [6.599, 0.377, 8.442], [6.583, 7.89, 6.371], [4.084, 3.88, 20.418], [2.781, 8.794, 20.912], [6.503, 5.551, 24.52], [1.584, 0.303, 22.714], [6.727, 5.683, 18.535], [2.695, 9.05, 22.996], [2.084, 2.078, 16.95], [9.361, 3.801, 22.516], [0.113, 2.222, 20.58], [9.243, 3.744, 16.937], [5.655, 0.549, 18.167], [9.558, 4.031, 20.318], [4.061, 2.053, 24.484], [1.645, 7.228, 20.267], [0.109, 0.299, 24.101], [4.114, 0.303, 22.52], [9.31, 2.052, 24.476], [2.698, 2.052, 23.005], [7.945, 5.55, 22.992], [9.308, 5.555, 24.472], [6.504, 9.046, 24.521], [5.393, 2.351, 20.065], [1.252, 2.051, 24.528], [5.36, 0.297, 24.105], [4.112, 3.8, 22.521], [0.017, 8.429, 19.698], [10.46, 2.871, 15.698], [6.83, 3.798, 22.713], [8.935, 7.259, 20.378], [5.358, 7.298, 24.099], [4.436, 7.371, 15.158], [5.359, 3.799, 24.106], [7.947, 2.05, 22.998], [8.108, 5.444, 20.931], [7.411, 7.573, 17.034], [1.581, 3.801, 22.715], [0.038, 3.549, 18.444], [8.376, 9.147, 20.978], [9.359, 7.299, 22.509], [6.831, 0.299, 22.711], [9.034, 5.548, 16.129], [8.539, 2.561, 13.594], [1.525, 2.1, 19.114], [0.106, 3.8, 24.104], [0.836, 9.184, 17.751], [2.695, 5.552, 22.998], [1.251, 5.553, 24.522], [9.363, 0.304, 22.514], [7.003, 7.489, 19.613], [4.109, 7.298, 22.514], [6.504, 2.047, 24.525], [6.997, 1.927, 18.922], [2.835, 2.066, 20.838], [0.142, 5.778, 20.481], [9.401, 0.32, 20.338], [8.105, 1.918, 20.687], [6.805, 4.384, 14.75], [2.952, 5.718, 20.869], [0.359, 0.366, 18.85], [0.106, 7.3, 24.096], [2.843, 3.742, 18.885], [1.578, 7.301, 22.704], [4.061, 9.048, 24.471], [7.945, 9.049, 22.99], [7.762, 4.292, 12.957], [4.416, 2.316, 12.528], [6.829, 7.3, 22.703], [1.253, 9.047, 24.521], [6.44, 9.093, 18.276], [9.31, 9.051, 24.466], [4.059, 5.553, 24.476], [5.463, 5.309, 20.06], [4.786, 5.662, 14.206], [5.396, 9.316, 20.044], [3.169, 1.036, 14.821], [3.237, 3.998, 16.875], [8.904, 6.216, 18.51], [0.351, 0.028, 16.127], [4.611, 2.297, 16.958], [2.586, 9.327, 16.604], [4.95, 7.256, 18.212], [4.2, 3.918, 15.017], [7.567, 2.447, 16.814], [2.788, 5.973, 16.629], [4.219, 0.428, 20.405], [6.017, 3.031, 15.765], [5.67, 1.53, 14.646], [5.753, 4.569, 17.206], [2.148, 7.707, 18.431], [7.946, 3.857, 18.828], [3.966, 0.465, 16.985], [5.018, 9.362, 16.734], [4.895, 7.359, 20.533], [3.642, 7.608, 16.814], [8.0, 0.082, 18.8], [1.119, 1.406, 15.313]]}, "structure_after_r2SCAN": {"cell_angstrom": [10.5, 10.5, 30.0], "elements": "O O Si O O O O Si Si O O Si O O O Si O O Si Si Si O O Si O O O Si O O Si Si O O O O O Si Si O O O Si Si O O Si O O Si O O O O O O O O O Si O Si Si O O O O Si Si O O Si Hf O O O Hf Hf O O O Hf O Hf O Hf Hf O O Hf Hf O O O O Hf O O O O Hf Hf O Hf Hf O O O O O O O O O Hf Hf Hf Hf O O O O O Hf O O Hf O O O O Hf O O O Hf Hf O O O Hf O O O In O O In O O O O O O O O In Nb O O O O Nb O In Nb O Nb", "tags": "100010111010110001101101111100110011101101010001000101011110010100001000112212121111212222222122211212122112112211121222122111111112122211221221111111111111111111111111", "positions_angstrom": [[9.636, 1.878, 11.339], [0.514, 7.755, 8.27], [7.578, 5.099, 6.309], [5.448, 2.96, 7.663], [7.654, 9.602, 10.58], [6.96, 9.418, 6.091], [9.263, 5.331, 12.467], [9.364, 1.4, 12.879], [2.672, 0.528, 9.719], [1.35, 4.02, 5.724], [2.996, 0.426, 18.702], [0.034, 3.964, 6.709], [1.296, 1.394, 9.856], [9.168, 7.872, 12.024], [3.249, 5.728, 5.954], [6.077, 6.374, 8.562], [7.47, 6.648, 5.735], [9.913, 6.224, 10.066], [10.328, 0.894, 10.248], [3.808, 7.034, 6.719], [5.374, 2.608, 11.237], [6.642, 3.515, 11.62], [5.039, 7.69, 5.89], [8.901, 9.4, 11.587], [1.075, 6.537, 12.111], [5.049, 9.49, 10.132], [6.085, 1.242, 10.798], [5.341, 6.574, 11.573], [6.71, 7.757, 7.995], [0.316, 5.029, 7.9], [6.364, 10.388, 9.957], [4.362, 1.075, 13.666], [4.504, 6.445, 8.093], [2.979, 3.756, 7.796], [8.69, 10.413, 12.863], [3.122, 0.142, 11.192], [0.331, 1.251, 13.614], [4.164, 3.02, 8.62], [9.993, 6.512, 11.667], [10.292, 9.896, 10.882], [4.05, 3.232, 5.472], [2.001, 6.168, 9.721], [5.555, 2.891, 6.056], [8.856, 6.858, 17.077], [9.461, 0.794, 8.903], [3.743, 1.508, 9.028], [9.966, 0.881, 7.373], [4.537, 10.124, 13.035], [0.534, 10.145, 7.06], [2.902, 4.169, 6.204], [2.411, 9.718, 8.8], [6.062, 6.257, 10.167], [6.595, 4.036, 5.544], [6.182, 5.818, 12.763], [0.008, 2.388, 7.096], [10.021, 7.934, 16.91], [5.221, 8.063, 12.073], [3.781, 5.904, 11.794], [2.878, 8.249, 11.284], [0.559, 6.25, 8.911], [9.084, 4.483, 6.143], [4.151, 9.324, 11.56], [1.488, 8.949, 7.714], [4.596, 3.528, 10.113], [8.576, 0.774, 6.563], [6.12, 1.372, 5.881], [6.996, 5.216, 7.844], [7.029, 0.372, 6.817], [2.423, 6.728, 11.204], [2.605, 8.134, 6.828], [6.599, 0.377, 8.442], [6.583, 7.89, 6.371], [4.029, 3.831, 20.474], [2.731, 8.753, 20.982], [6.465, 5.509, 24.589], [1.546, 0.261, 22.783], [6.682, 5.618, 18.591], [2.657, 9.008, 23.065], [2.027, 1.993, 17.01], [9.323, 3.759, 22.584], [0.069, 2.182, 20.655], [9.203, 3.662, 16.969], [5.609, 0.502, 18.203], [9.504, 3.981, 20.374], [4.023, 2.011, 24.553], [1.574, 7.19, 20.322], [0.07, 0.257, 24.17], [4.076, 0.261, 22.589], [9.271, 2.01, 24.544], [2.66, 2.01, 23.074], [7.907, 5.508, 23.061], [9.27, 5.513, 24.54], [6.466, 9.004, 24.59], [5.341, 2.296, 20.117], [1.214, 2.009, 24.597], [5.322, 0.255, 24.174], [4.073, 3.758, 22.59], [-0.039, 8.386, 19.772], [10.441, 2.829, 15.743], [6.792, 3.756, 22.782], [8.87, 7.216, 20.439], [5.32, 7.256, 24.167], [4.342, 7.266, 15.217], [5.321, 3.757, 24.175], [7.909, 2.007, 23.067], [8.063, 5.394, 20.998], [7.356, 7.505, 17.119], [1.543, 3.759, 22.784], [-0.027, 3.477, 18.501], [8.324, 9.107, 21.049], [9.32, 7.257, 22.578], [6.793, 0.257, 22.78], [8.975, 5.482, 16.21], [8.502, 2.533, 13.611], [1.461, 2.049, 19.175], [0.068, 3.758, 24.173], [0.78, 9.145, 17.794], [2.657, 5.51, 23.067], [1.213, 5.511, 24.591], [9.325, 0.262, 22.582], [6.938, 7.436, 19.689], [4.071, 7.256, 22.583], [6.466, 2.005, 24.593], [6.943, 1.888, 18.968], [2.786, 2.017, 20.91], [0.098, 5.721, 20.549], [9.342, 0.271, 20.398], [8.055, 1.88, 20.748], [6.763, 4.334, 14.772], [2.919, 5.684, 20.927], [0.314, 0.313, 18.93], [0.068, 7.258, 24.165], [2.801, 3.671, 18.937], [1.54, 7.259, 22.773], [4.023, 9.006, 24.54], [7.907, 9.007, 23.059], [7.732, 4.267, 12.973], [4.415, 2.294, 12.558], [6.791, 7.258, 22.772], [1.215, 9.005, 24.59], [6.386, 9.035, 18.333], [9.272, 9.009, 24.535], [4.021, 5.511, 24.545], [5.413, 5.238, 20.115], [4.694, 5.61, 14.151], [5.335, 9.261, 20.091], [3.118, 1.002, 14.841], [3.159, 3.918, 16.901], [8.862, 6.18, 18.589], [0.299, -0.014, 16.198], [4.553, 2.241, 16.986], [2.53, 9.265, 16.646], [4.897, 7.181, 18.275], [4.158, 3.894, 15.059], [7.519, 2.386, 16.855], [2.709, 5.899, 16.753], [4.166, 0.374, 20.466], [5.972, 3.002, 15.796], [5.621, 1.482, 14.696], [5.73, 4.485, 17.273], [2.102, 7.678, 18.502], [7.896, 3.808, 18.888], [3.917, 0.412, 17.044], [4.944, 9.282, 16.815], [4.798, 7.299, 20.562], [3.576, 7.539, 16.872], [7.951, 0.044, 18.867], [1.081, 1.337, 15.337]]}, "run_times": ["melt and quench of 2 cells with the learned potential PET-MAD, 64 runs (168 atoms): 4,223 to 6,777 s each on 4 vCPUs (AMD EPYC).", "r²SCAN relaxation, 127 runs (168 atoms): 143 to 1,041 s each on 16 vCPUs (AMD EPYC, Intel Xeon).", "HSE06 single point, 4 runs (168 atoms): 606 to 761 s each on 16 vCPUs (AMD EPYC, Intel Xeon)."]}